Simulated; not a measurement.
{"material": "amorphous As₃₁Te₅₀Se₁₉", "nominal_atomic_percent": {"As": 31.0, "Se": 19.0, "Te": 50.0}, "how_its_cells_were_made": "A learned potential (a NEP) cooled 6 melts of about 100 atoms (starting temperature 1200 K) at 0.7 K/ps, under 0.3 GPa, and another, PET-MAD, annealed them. VASP, in r²SCAN+rVV10 without spin, then relaxed each glass's atoms and volume at 0 K. The melts were cooled under a load, which was chosen to bring six trial glasses near their measured densities. So fast a quench leaves more disorder than a real glass has, and the composition may really crystallise or unmix.", "cell": "Number 1 of 6. One cell's values scatter about the glass's.", "atoms_in_the_cell": {"As": 30, "Se": 19, "Te": 49}, "structure": {"method": "A learned potential's quench, last relaxed in r²SCAN+rVV10 by our DFT code.", "cubic_cell_side_angstrom": 14.636, "positions_angstrom": {"As": [[12.5, 6.58, 5.18], [5.16, 13.21, 9.19], [12.16, 5.59, 12.61], [9.64, 9.76, 11.08], [7.68, 7.15, 5.6], [7.84, 3.84, 14.3], [2.78, 9.43, 4.99], [0.51, 9.9, 10.35], [5.08, 0.35, 5.69], [13.45, 12.07, 7.52], [7.33, 12.44, 5.07], [13.8, 4.05, 11.56], [5.55, 4.8, 0.23], [13.97, 2.41, 13.4], [7.14, 14.35, 12.48], [10.26, 9.61, 4.39], [9.7, 4.54, 7.96], [3.31, 7.45, 9.2], [0.16, 8.34, 7.01], [0.02, 11.37, 14.28], [14.47, 0.34, 12.09], [8.32, 2.06, 9.99], [14.19, 10.81, 5.48], [4.39, 10.25, 12.09], [8.69, 2.52, 3.26], [4.38, 7.21, 6.9], [10.26, 4.38, 11.53], [12.73, 2.4, 6.5], [2.74, 8.94, 1.15], [14.17, 1.26, 8.62]], "Se": [[3.67, 11.29, 9.47], [8.46, 5.53, 12.72], [7.42, 0.0, 6.1], [4.93, 6.54, 13.25], [11.41, 7.77, 3.33], [6.62, 6.75, 7.72], [6.38, 2.45, 2.46], [5.1, 12.64, 4.47], [9.43, 2.13, 7.86], [12.4, 8.33, 7.08], [4.12, 9.73, 2.98], [3.74, 14.41, 7.66], [1.88, 11.62, 5.53], [4.74, 9.56, 6.39], [0.22, 7.14, 4.91], [11.38, 10.82, 9.83], [6.01, 1.99, 9.33], [9.18, 8.87, 6.42], [0.19, 3.56, 6.2]], "Te": [[1.39, 5.27, 12.53], [9.44, 4.58, 1.72], [6.2, 12.42, 1.1], [2.54, 6.42, 1.79], [9.29, 0.66, 1.45], [11.86, 3.29, 0.4], [9.34, 5.08, 5.42], [7.61, 10.79, 9.71], [8.93, 8.75, 0.55], [4.98, 3.08, 13.05], [7.94, 9.45, 3.05], [0.14, 6.62, 14.58], [1.37, 2.68, 2.21], [13.03, 12.06, 3.44], [11.12, 10.29, 0.5], [8.67, 12.78, 2.63], [10.37, 2.15, 12.91], [2.07, 2.63, 13.7], [4.66, 14.35, 11.54], [4.99, 3.98, 4.03], [6.07, 3.03, 6.89], [3.48, 0.79, 2.17], [5.18, 8.83, 14.41], [10.88, 12.58, 7.1], [1.76, 2.0, 4.95], [12.59, 14.62, 10.25], [10.94, 13.94, 4.71], [2.3, 12.64, 14.06], [13.14, 10.91, 11.77], [5.08, 6.66, 3.37], [3.48, 3.85, 7.52], [13.38, 4.67, 2.91], [0.95, 6.36, 8.68], [8.68, 14.08, 10.38], [0.03, 14.15, 6.63], [6.09, 8.7, 10.73], [13.09, 13.46, 0.22], [2.1, 8.86, 12.23], [12.31, 4.56, 8.04], [4.21, 5.1, 9.95], [11.95, 2.55, 3.97], [14.63, 10.04, 1.96], [1.51, 1.53, 10.37], [12.33, 7.1, 10.39], [2.17, 13.03, 2.2], [7.42, 11.85, 13.32], [9.63, 7.38, 9.92], [10.62, 12.69, 13.67], [1.47, 12.33, 10.38]]}}, "density": {"method": "The volume that VASP's r²SCAN+rVV10 gave after the learned potential's quench.", "known_error": "It was about 4% under the measured density in 32 chalcogenide glasses and films.", "g_per_cm3": 5.3}, "thermal_conductivity": {"method": "Calculated by the harmonic theory of Allen and Feldman, in r²SCAN+rVV10 without spin, by our plane-wave PAW DFT code. That relaxed the cell's atoms again at its volume, to 0.003 eV/Å, and found its force constants by perturbation theory, at 300 eV and Γ. They were interpolated to 4×4×4 wavevectors. The long-ranged forces of the Born charges are left out in this cell, and the levels there are smeared by 0.05 eV. A mode's diffusivity sums its couplings to the others by the heat flux, and we gave that sum's delta function a Gaussian's standard deviation of 0.3 meV, which is four spacings of the lower half of the modes. The modes have Bose–Einstein statistics, and the structure is frozen at every temperature. Anharmonicity, the long free paths of sound waves, any electrons' heat and a film's interfaces are left out.", "known_error": "It usually reads low, and it failed its check on changes. For about 35 chalcogenide glasses and films at room temperature, it gave a median of about 0.75 of the measured value, and 0.6 to 1.15 for eight in ten. Most bulk selenides read about 0.7, as did Ge₂Sb₂Te₅, the best-measured film, while one laboratory's films and two Te-rich glasses mostly read high. It followed the changes among bulk Ge–Ga–Se glasses, but among like tellurides it did worse than assuming none. Other temperatures are unchecked, and many such glasses soften or crystallise below 600 K.", "cautions": ["Some of these results are doubtful; see the notes after them."], "at_300_k_w_per_m_k": 0.142, "along_x_y_and_z_at_300_k_w_per_m_k": [0.164, 0.125, 0.138], "by_temperature_w_per_m_k": {"100 K": 0.134, "150 K": 0.139, "200 K": 0.141, "250 K": 0.142, "300 K": 0.142, "400 K": 0.143, "500 K": 0.143, "600 K": 0.143}, "notes_on_the_results": {"cautions": ["In this cell, some interpolated modes away from Γ are imaginary, and are left out.", "Its response to a field was very uneven, or off by over 10% by the program's estimate, so it was run again without the field."]}}, "run_times": ["r²SCAN+rVV10 relaxation, perturbation theory with a field and Allen–Feldman sums in our DFT code (98 atoms): 1,318 s on 16 vCPUs (AMD EPYC).", "r²SCAN+rVV10 relaxation, perturbation theory and Allen–Feldman sums in our DFT code (98 atoms): 597 s on 16 vCPUs (AMD EPYC)."]}